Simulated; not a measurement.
{"series": "Responses to fields and strains: Al0.75Sc0.25N with 3 O on anion sites and 1 cation vacancy, in a cell of 48 formula units, as a film", "what_changes": "the strain", "about": "These values are gathered from the members' own records, and the series may have further members that aren't given here. A pair of members is compared in the methods that have both. The methods disagree on it if two put it in opposite orders, each by more than any stated margin, and it's otherwise too close to tell if one is within that margin. Signs are counted likewise. A percentage is null where the mean size is within the margin. Agreement between methods doesn't show that they're right.", "quantities": [{"quantity": "the wurtzite phase's static permittivity along c", "methods_and_checks": ["DFT, for one domain at 0 K, from structures that the learned potential PET-MAD proposed. Each functional has its own relaxations. Against measurements, the static permittivity of stress-free cells in r²SCAN+rVV10 had errors of −35 to +15% (9 values) in AlN and its alloys."], "members": [{"member": "-3%", "r²SCAN+rVV10": 10.56, "r²SCAN": 10.59, "PBEsol": 11.23, "LDA": 10.99}, {"member": "-2%", "r²SCAN+rVV10": 10.82, "r²SCAN": 10.85, "PBEsol": 11.52, "LDA": 11.28}, {"member": "-1%", "r²SCAN+rVV10": 11.14, "r²SCAN": 11.17, "PBEsol": 11.89, "LDA": 11.65}, {"member": "0%", "r²SCAN+rVV10": 11.52, "r²SCAN": 11.54, "PBEsol": 12.33, "LDA": 12.08}, {"member": "1%", "r²SCAN+rVV10": 11.96, "r²SCAN": 11.96, "PBEsol": 12.85, "LDA": 12.61}, {"member": "2%", "r²SCAN+rVV10": 12.48, "r²SCAN": 12.45, "PBEsol": 13.5, "LDA": 13.27}, {"member": "3%", "r²SCAN+rVV10": 13.13, "r²SCAN": 13.04, "PBEsol": 14.35, "LDA": 14.18}], "agreement": {"margin": 0.05, "all methods": {"on_each_member's_sign": {"agree": 7, "disagree": 0}, "on_each_pair's_order": {"agree": 21, "disagree": 0}}, "r²SCAN against r²SCAN+rVV10": {"on_each_member's_sign": {"agree": 7, "disagree": 0}, "on_each_pair's_order": {"agree": 21, "disagree": 0}, "mean_difference": -0.00143, "mean_absolute_difference_as_percent_of_the_mean_size": 0.3, "mean_absolute_difference_in_changes_between_members_as_percent_of_their_mean_size": 4.3}, "PBEsol against r²SCAN+rVV10": {"on_each_member's_sign": {"agree": 7, "disagree": 0}, "on_each_pair's_order": {"agree": 21, "disagree": 0}, "mean_difference": 0.866, "mean_absolute_difference_as_percent_of_the_mean_size": 7.4, "mean_absolute_difference_in_changes_between_members_as_percent_of_their_mean_size": 20.5}, "LDA against r²SCAN+rVV10": {"on_each_member's_sign": {"agree": 7, "disagree": 0}, "on_each_pair's_order": {"agree": 21, "disagree": 0}, "mean_difference": 0.636, "mean_absolute_difference_as_percent_of_the_mean_size": 5.5, "mean_absolute_difference_in_changes_between_members_as_percent_of_their_mean_size": 22.4}}}, {"quantity": "the wurtzite phase's e33, in C/m²", "methods_and_checks": ["DFT, for one domain at 0 K, from structures that the learned potential PET-MAD proposed. Each functional has its own relaxations. Against measurements, the constants e of stress-free cells in r²SCAN+rVV10 had errors of −13 to +24% (14 values) in AlN and its alloys."], "members": [{"member": "-3%", "r²SCAN+rVV10": 1.33, "r²SCAN": 1.28, "PBEsol": 1.39, "LDA": 1.47}, {"member": "-2%", "r²SCAN+rVV10": 1.57, "r²SCAN": 1.51, "PBEsol": 1.63, "LDA": 1.72}, {"member": "-1%", "r²SCAN+rVV10": 1.8, "r²SCAN": 1.74, "PBEsol": 1.89, "LDA": 1.99}, {"member": "0%", "r²SCAN+rVV10": 2.05, "r²SCAN": 1.98, "PBEsol": 2.15, "LDA": 2.26}, {"member": "1%", "r²SCAN+rVV10": 2.3, "r²SCAN": 2.22, "PBEsol": 2.43, "LDA": 2.55}, {"member": "2%", "r²SCAN+rVV10": 2.57, "r²SCAN": 2.48, "PBEsol": 2.75, "LDA": 2.88}, {"member": "3%", "r²SCAN+rVV10": 2.9, "r²SCAN": 2.78, "PBEsol": 3.14, "LDA": 3.31}], "agreement": {"margin": 0.015, "all methods": {"on_each_member's_sign": {"agree": 7, "disagree": 0}, "on_each_pair's_order": {"agree": 21, "disagree": 0}}, "r²SCAN against r²SCAN+rVV10": {"on_each_member's_sign": {"agree": 7, "disagree": 0}, "on_each_pair's_order": {"agree": 21, "disagree": 0}, "mean_difference": -0.0757, "mean_absolute_difference_as_percent_of_the_mean_size": 3.7, "mean_absolute_difference_in_changes_between_members_as_percent_of_their_mean_size": 4.0}, "PBEsol against r²SCAN+rVV10": {"on_each_member's_sign": {"agree": 7, "disagree": 0}, "on_each_pair's_order": {"agree": 21, "disagree": 0}, "mean_difference": 0.123, "mean_absolute_difference_as_percent_of_the_mean_size": 5.9, "mean_absolute_difference_in_changes_between_members_as_percent_of_their_mean_size": 11.4}, "LDA against r²SCAN+rVV10": {"on_each_member's_sign": {"agree": 7, "disagree": 0}, "on_each_pair's_order": {"agree": 21, "disagree": 0}, "mean_difference": 0.237, "mean_absolute_difference_as_percent_of_the_mean_size": 11.4, "mean_absolute_difference_in_changes_between_members_as_percent_of_their_mean_size": 16.5}}}, {"quantity": "the wurtzite phase's d33 with its plane clamped, in pm/V", "methods_and_checks": ["DFT, for one domain at 0 K, from structures that the learned potential PET-MAD proposed. Each functional has its own relaxations. Against measurements, the constants d of stress-free cells in r²SCAN+rVV10 had errors of −22 to +28% (9 values) in AlN and its alloys."], "members": [{"member": "-3%", "r²SCAN+rVV10": 4.1, "r²SCAN": 3.93, "PBEsol": 4.61, "LDA": 4.71}, {"member": "-2%", "r²SCAN+rVV10": 5.23, "r²SCAN": 5.01, "PBEsol": 5.92, "LDA": 6.04}, {"member": "-1%", "r²SCAN+rVV10": 6.56, "r²SCAN": 6.29, "PBEsol": 7.51, "LDA": 7.65}, {"member": "0%", "r²SCAN+rVV10": 8.18, "r²SCAN": 7.82, "PBEsol": 9.46, "LDA": 9.66}, {"member": "1%", "r²SCAN+rVV10": 10.12, "r²SCAN": 9.68, "PBEsol": 11.98, "LDA": 12.27}, {"member": "2%", "r²SCAN+rVV10": 12.69, "r²SCAN": 12.06, "PBEsol": 15.48, "LDA": 15.99}, {"member": "3%", "r²SCAN+rVV10": 16.52, "r²SCAN": 15.38, "PBEsol": 21.12, "LDA": 22.32}], "agreement": {"margin": 0.05, "all methods": {"on_each_member's_sign": {"agree": 7, "disagree": 0}, "on_each_pair's_order": {"agree": 21, "disagree": 0}}, "r²SCAN against r²SCAN+rVV10": {"on_each_member's_sign": {"agree": 7, "disagree": 0}, "on_each_pair's_order": {"agree": 21, "disagree": 0}, "mean_difference": -0.461, "mean_absolute_difference_as_percent_of_the_mean_size": 5.1, "mean_absolute_difference_in_changes_between_members_as_percent_of_their_mean_size": 7.0}, "PBEsol against r²SCAN+rVV10": {"on_each_member's_sign": {"agree": 7, "disagree": 0}, "on_each_pair's_order": {"agree": 21, "disagree": 0}, "mean_difference": 1.81, "mean_absolute_difference_as_percent_of_the_mean_size": 20.0, "mean_absolute_difference_in_changes_between_members_as_percent_of_their_mean_size": 31.2}, "LDA against r²SCAN+rVV10": {"on_each_member's_sign": {"agree": 7, "disagree": 0}, "on_each_pair's_order": {"agree": 21, "disagree": 0}, "mean_difference": 2.18, "mean_absolute_difference_as_percent_of_the_mean_size": 24.0, "mean_absolute_difference_in_changes_between_members_as_percent_of_their_mean_size": 38.8}}}, {"quantity": "the wurtzite phase's thickness coupling kt², in %", "methods_and_checks": ["DFT, for one domain at 0 K, from structures that the learned potential PET-MAD proposed. Each functional has its own relaxations. Against measurements, the coupling of stress-free cells in r²SCAN+rVV10 had errors of −4 to +94% (7 values) in AlN and its alloys."], "members": [{"member": "-3%", "r²SCAN+rVV10": 5.5, "r²SCAN": 5.1, "PBEsol": 6.1, "LDA": 6.7}, {"member": "-2%", "r²SCAN+rVV10": 7.9, "r²SCAN": 7.3, "PBEsol": 8.7, "LDA": 9.4}, {"member": "-1%", "r²SCAN+rVV10": 10.7, "r²SCAN": 10.0, "PBEsol": 11.9, "LDA": 12.8}, {"member": "0%", "r²SCAN+rVV10": 14.1, "r²SCAN": 13.1, "PBEsol": 15.7, "LDA": 16.9}, {"member": "1%", "r²SCAN+rVV10": 18.0, "r²SCAN": 16.9, "PBEsol": 20.4, "LDA": 21.9}, {"member": "2%", "r²SCAN+rVV10": 22.8, "r²SCAN": 21.4, "PBEsol": 26.2, "LDA": 28.2}, {"member": "3%", "r²SCAN+rVV10": 29.2, "r²SCAN": 27.0, "PBEsol": 34.3, "LDA": 37.0}], "agreement": {"margin": 0.15, "all methods": {"on_each_member's_sign": {"agree": 7, "disagree": 0}, "on_each_pair's_order": {"agree": 21, "disagree": 0}}, "r²SCAN against r²SCAN+rVV10": {"on_each_member's_sign": {"agree": 7, "disagree": 0}, "on_each_pair's_order": {"agree": 21, "disagree": 0}, "mean_difference": -1.06, "mean_absolute_difference_as_percent_of_the_mean_size": 6.8, "mean_absolute_difference_in_changes_between_members_as_percent_of_their_mean_size": 6.8}, "PBEsol against r²SCAN+rVV10": {"on_each_member's_sign": {"agree": 7, "disagree": 0}, "on_each_pair's_order": {"agree": 21, "disagree": 0}, "mean_difference": 2.16, "mean_absolute_difference_as_percent_of_the_mean_size": 14.0, "mean_absolute_difference_in_changes_between_members_as_percent_of_their_mean_size": 18.4}, "LDA against r²SCAN+rVV10": {"on_each_member's_sign": {"agree": 7, "disagree": 0}, "on_each_pair's_order": {"agree": 21, "disagree": 0}, "mean_difference": 3.53, "mean_absolute_difference_as_percent_of_the_mean_size": 22.8, "mean_absolute_difference_in_changes_between_members_as_percent_of_their_mean_size": 27.2}}}, {"quantity": "the wurtzite phase's C33, in GPa", "methods_and_checks": ["DFT, for one domain at 0 K, from structures that the learned potential PET-MAD proposed. Each functional has its own relaxations. Against measurements, the stiffness of stress-free cells in r²SCAN+rVV10 had errors of −16 to +14% (19 values) in AlN and its alloys."], "members": [{"member": "-3%", "r²SCAN+rVV10": 326.0, "r²SCAN": 326.0, "PBEsol": 302.0, "LDA": 313.0}, {"member": "-2%", "r²SCAN+rVV10": 300.0, "r²SCAN": 301.0, "PBEsol": 276.0, "LDA": 286.0}, {"member": "-1%", "r²SCAN+rVV10": 275.0, "r²SCAN": 276.0, "PBEsol": 251.0, "LDA": 259.0}, {"member": "0%", "r²SCAN+rVV10": 251.0, "r²SCAN": 253.0, "PBEsol": 227.0, "LDA": 234.0}, {"member": "1%", "r²SCAN+rVV10": 227.0, "r²SCAN": 230.0, "PBEsol": 203.0, "LDA": 208.0}, {"member": "2%", "r²SCAN+rVV10": 203.0, "r²SCAN": 206.0, "PBEsol": 177.0, "LDA": 180.0}, {"member": "3%", "r²SCAN+rVV10": 176.0, "r²SCAN": 181.0, "PBEsol": 148.0, "LDA": 148.0}], "agreement": {"margin": 1.5, "all methods": {"on_each_member's_sign": {"agree": 7, "disagree": 0}, "on_each_pair's_order": {"agree": 21, "disagree": 0}}, "r²SCAN against r²SCAN+rVV10": {"on_each_member's_sign": {"agree": 7, "disagree": 0}, "on_each_pair's_order": {"agree": 21, "disagree": 0}, "mean_difference": 2.14, "mean_absolute_difference_as_percent_of_the_mean_size": 0.9, "mean_absolute_difference_in_changes_between_members_as_percent_of_their_mean_size": 3.0}, "PBEsol against r²SCAN+rVV10": {"on_each_member's_sign": {"agree": 7, "disagree": 0}, "on_each_pair's_order": {"agree": 21, "disagree": 0}, "mean_difference": -24.9, "mean_absolute_difference_as_percent_of_the_mean_size": 9.9, "mean_absolute_difference_in_changes_between_members_as_percent_of_their_mean_size": 2.3}, "LDA against r²SCAN+rVV10": {"on_each_member's_sign": {"agree": 7, "disagree": 0}, "on_each_pair's_order": {"agree": 21, "disagree": 0}, "mean_difference": -18.6, "mean_absolute_difference_as_percent_of_the_mean_size": 7.4, "mean_absolute_difference_in_changes_between_members_as_percent_of_their_mean_size": 9.5}}}]}